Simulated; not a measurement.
{"formula": "CaCo2Zn", "space_group": "R3m", "property": "Bader charges", "method": {"name": "r²SCAN, with Bader's analysis of the density", "program": "our DFT code", "known_error": "In our tests on over 100 crystals, our DFT code's and VASP's mean charges of an element differed by 0.01 e in the median, and by about 0.3 e at most, in perchlorates, where our DFT code's match a calculation with all the electrons."}, "notes": ["Sites are numbered by element in the order of the structure's list, and are given only where an element's atoms differ by 0.05 e or more.", "A Bader charge is not an oxidation state: in a salt it's usually smaller, and in an alloy it also counts how the atoms share the space.", "Our own script averages the atoms' charges, and gives any maximum of the density on a bond between two like atoms of a non-metal or metalloid to those atoms.", "Electrons between the atoms, as in an electride, count as an atom's unless the density has a maximum there.", "The remaining notes are on the crystal's structure and ground state.", "r²SCAN puts the magnetic metals Cr, Fe and Co too low in energy beside many of their compounds, so one that has been made can seem unstable, most of all where that element is among its competing phases.", "r²SCAN can give a metal moments that are too large, or that the real one lacks, and can choose the wrong order."], "structure": {"cell": {"a": 4.02, "c": 15.408}, "sites": [["Ca", "3a", 0, 0, 0], ["Co", "3a", 0, 0, 0.1928], ["Co", "3a", 0, 0, 0.5199], ["Zn", "3a", 0, 0, 0.805]], "relaxed_in": "r²SCAN", "starting_structure": "a calculated one from the Alexandria database"}, "values": {"mean_charges_e": {"Ca": 1.39, "Co": -0.53, "Zn": -0.33}, "charges_of_unlike_sites_e": {"Co1": -0.56, "Co2": -0.5}, "mean_basin_volumes_Å3": {"Ca": 15.0, "Co": 18.9, "Zn": 19.1}}, "ground_state": {"method": "r²SCAN", "program": "our DFT code", "energy_above_hull_meV_per_atom": 110, "magnetic_order": "ferromagnetic"}, "run_times": {"this_property": ["Our DFT code, r²SCAN single point with Bader charges (4 atoms, 4,000 k-points, spin-polarised): 35 s on 16 vCPUs (AMD EPYC)."]}}